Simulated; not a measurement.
{"material": "amorphous In₆₀Zn₂₁Hf₁₉ oxide", "family": "amorphous oxide semiconductors", "design": {"base": "In", "second": "Zn", "second_percent": 21, "third": "Hf", "third_percent": 19, "fourth": null, "fourth_percent": 0}, "nominal_atomic_percent": {"Hf": 7.63, "In": 24.1, "O": 59.84, "Zn": 8.43}, "method": "One cell of this glass, which learned potentials quenched from the melt and DFT then relaxed. One cell's values scatter about the glass's. Springs kept the hot anions from pairing. So fast a quench leaves more disorder than a real glass has, and the composition may really crystallise or unmix. VASP then calculated the cells in r²SCAN+rVV10 at one k-point, without spin. A cell counts as relaxed if no force is over 0.15 eV/Å. A learned potential proposes how the ions follow a strain or a field, and directions in which it slides are pinned. That can leave one cell's modulus a fifth too high. The moduli are Voigt's averages, an upper bound. Neighbours are counted within 1.32 times the cation's usual distance to its three nearest anions, and their means are over the cations. The mean bond length averages each kind of bond's median. The formation energy is from the elements' crystals and molecules, whose runs had their own cutoff and k-meshes, with no correction. The electrons' responses are plain r²SCAN's. The spectrum is of independent electrons on a finer mesh, with the empty bands raised by HSE06's shift. Tauc's line is fitted where α is 30,000 to 200,000 per cm, and no gap is given where it ends well below the cells' lowest transitions. The index is at 633 nm, from ε∞ in a finite field, with that spectrum's dispersion.", "check_against_measurements": {"summary": "Against measurements on dense films and bulk glasses of oxides and oxynitrides, this method's mean error, and its root-mean-square error in a change, were: density 1% low and 5% (45 cases); Young's modulus 18% low and 21% (29 cases); index 1% high and 3% (34 cases); dielectric constant κ 3% low and 37% (76 cases); Tauc gap 13% low and 23% (31 cases, and 1 with no value). Over amorphous materials of all sorts, they were 1% high and 2% for 50 bond lengths, and 1% high and 13% for 53 coordination numbers. No formation energy or thermal conductivity was compared.", "properties": {"density": {"bar": "met", "least_change_taken_as_resolved": "12%"}, "Young's modulus": {"bar": "missed, with an error in a change of 21% (23% among films), against a bar of 11% and 64% for predicting no change", "least_change_taken_as_resolved": "26%"}, "refractive index": {"bar": "missed, with an error in a change of 4.1% among films, against a bar of 3.5% and 19% for predicting no change", "least_change_taken_as_resolved": "7%"}, "dielectric constant κ": {"bar": "missed, with an error in a change of 37% (45% among films), against a bar of 15% and 90% for predicting no change", "least_change_taken_as_resolved": "57%"}, "mean bond length": {"bar": "missed, with an error in a change of 2.7% among films, against a bar of 2% and 22% for predicting no change", "least_change_taken_as_resolved": "4%"}, "mean coordination number": {"bar": "missed, with an error in a change of 13% (15% among films), against a bar of 10% and 69% for predicting no change", "least_change_taken_as_resolved": "17%"}}}, "atoms_in_the_cell": {"Hf": 8, "In": 24, "O": 60, "Zn": 8}, "density_g_per_cm3": 7.378, "youngs_modulus_gpa": 102.747, "mean_coordination": 5.475, "mean_bond_length_angstrom": 2.117, "formation_energy_ev_per_atom": -2.2, "bulk_modulus_gpa": 101.323, "shear_modulus_gpa": 38.598, "failures": [], "structure_from_the_learned_potential": {"cubic_cell_side_angstrom": 10.838, "positions_angstrom": {"Hf": [[10.013, 8.465, 3.109], [7.471, 9.362, 8.06], [2.919, 2.801, 4.128], [10.588, 1.991, 3.233], [1.802, 3.914, 1.208], [4.658, 3.396, 6.798], [7.869, 3.488, 1.186], [9.833, 5.207, 2.954]], "In": [[8.082, 7.287, 0.817], [10.198, 4.572, 9.894], [3.998, 8.665, 2.932], [8.639, 0.442, 0.074], [9.771, 6.309, 7.073], [1.878, 8.263, 5.813], [7.067, 7.662, 4.95], [5.172, 8.111, 0.02], [7.248, 4.625, 5.185], [0.86, 10.244, 0.778], [9.927, 10.289, 5.776], [0.083, 8.939, 8.658], [5.383, 0.591, 8.868], [2.114, 5.607, 8.04], [6.597, 6.11, 8.79], [7.4, 1.384, 6.032], [7.673, 3.37, 8.557], [2.245, 0.621, 6.463], [2.076, 2.191, 9.13], [1.705, 7.108, 0.501], [10.532, 3.038, 6.245], [3.975, 0.717, 1.218], [7.066, 10.204, 2.759], [4.835, 5.421, 2.083]], "O": [[5.992, 3.68, 1.898], [8.49, 9.33, 1.524], [2.971, 7.328, 4.218], [1.696, 8.761, 9.972], [4.662, 6.65, 9.38], [0.804, 5.52, 1.777], [4.681, 9.387, 9.237], [0.891, 3.238, 10.406], [7.209, 10.661, 9.588], [3.404, 3.797, 8.453], [5.774, 6.013, 4.282], [1.386, 1.466, 4.653], [3.322, 0.709, 8.239], [0.049, 6.737, 3.986], [8.455, 3.22, 6.6], [3.849, 1.806, 5.74], [0.206, 4.624, 7.567], [7.746, 1.425, 1.67], [5.995, 3.043, 5.163], [8.523, 6.203, 5.467], [0.882, 9.929, 7.004], [8.593, 0.053, 7.19], [8.8, 2.691, 10.191], [10.634, 0.128, 2.451], [6.607, 4.316, 10.144], [6.032, 4.881, 7.135], [0.306, 8.302, 1.466], [3.56, 7.296, 1.376], [8.528, 9.222, 4.455], [8.984, 5.323, 0.747], [6.032, 10.478, 6.953], [5.289, 9.844, 1.452], [4.846, 1.77, 10.504], [8.7, 6.949, 2.805], [0.904, 1.901, 7.442], [3.146, 9.953, 5.2], [0.781, 7.252, 7.316], [1.666, 2.371, 2.42], [6.111, 2.215, 7.791], [6.52, 0.694, 4.241], [2.63, 10.084, 2.148], [6.471, 7.793, 7.085], [8.65, 5.382, 8.632], [3.049, 4.585, 3.047], [2.273, 0.687, 10.714], [10.28, 10.402, 10.069], [9.196, 8.339, 7.672], [3.272, 4.332, 5.624], [6.142, 6.888, 1.403], [10.0, 3.282, 1.838], [4.159, 1.759, 2.994], [3.338, 6.965, 6.87], [3.525, 4.515, 0.51], [7.272, 7.904, 9.795], [1.026, 5.931, 9.824], [0.472, 9.292, 4.506], [0.051, 3.891, 4.32], [5.714, 8.989, 4.062], [9.546, 1.389, 4.924], [8.151, 4.141, 3.285]], "Zn": [[4.159, 6.081, 5.306], [1.762, 5.96, 3.614], [4.621, 7.939, 7.873], [5.032, 10.547, 5.278], [4.786, 3.695, 10.21], [1.716, 10.595, 3.717], [5.992, 2.361, 3.316], [2.891, 10.084, 9.416]]}}, "structure_relaxed_by_dft": {"cubic_cell_side_angstrom": 10.844, "positions_angstrom": {"Hf": [[10.015, 8.479, 3.111], [7.477, 9.354, 8.069], [2.903, 2.797, 4.146], [10.562, 1.989, 3.232], [1.794, 3.9, 1.23], [4.652, 3.385, 6.813], [7.883, 3.5, 1.179], [9.846, 5.218, 2.958]], "In": [[8.083, 7.293, 0.812], [10.205, 4.597, 9.899], [3.989, 8.676, 2.944], [8.656, 0.452, 0.062], [9.788, 6.313, 7.06], [1.878, 8.262, 5.799], [7.068, 7.672, 4.956], [5.16, 8.107, 0.021], [7.252, 4.62, 5.184], [0.866, 10.25, 0.778], [9.938, 10.292, 5.784], [0.096, 8.927, 8.667], [5.394, 0.592, 8.881], [2.124, 5.619, 8.05], [6.593, 6.106, 8.783], [7.404, 1.378, 6.03], [7.692, 3.368, 8.554], [2.239, 0.61, 6.476], [2.075, 2.2, 9.138], [1.705, 7.107, 0.509], [10.549, 3.032, 6.248], [3.97, 0.718, 1.227], [7.065, 10.216, 2.755], [4.839, 5.425, 2.105]], "O": [[6.01, 3.692, 1.892], [8.496, 9.331, 1.535], [2.969, 7.32, 4.208], [1.71, 8.776, 9.994], [4.653, 6.648, 9.383], [0.807, 5.528, 1.779], [4.685, 9.398, 9.25], [0.908, 3.284, 10.401], [7.22, 10.662, 9.596], [3.402, 3.806, 8.459], [5.782, 6.014, 4.268], [1.356, 1.472, 4.68], [3.334, 0.723, 8.241], [0.049, 6.744, 4.007], [8.466, 3.218, 6.6], [3.839, 1.803, 5.75], [0.228, 4.626, 7.552], [7.801, 1.441, 1.68], [5.992, 3.037, 5.171], [8.524, 6.206, 5.461], [0.89, 9.924, 7.014], [8.598, 0.042, 7.192], [8.818, 2.694, 10.196], [10.642, 0.119, 2.461], [6.628, 4.316, 10.146], [6.035, 4.875, 7.13], [0.3, 8.308, 1.466], [3.565, 7.303, 1.381], [8.533, 9.226, 4.455], [8.99, 5.328, 0.751], [6.05, 10.489, 6.954], [5.289, 9.849, 1.455], [4.862, 1.763, 10.526], [8.716, 6.95, 2.795], [0.889, 1.886, 7.466], [3.143, 9.958, 5.187], [0.787, 7.259, 7.304], [1.647, 2.353, 2.441], [6.114, 2.221, 7.805], [6.518, 0.695, 4.233], [2.629, 10.096, 2.154], [6.469, 7.798, 7.089], [8.66, 5.389, 8.623], [3.039, 4.567, 3.046], [2.263, 0.716, 10.729], [10.292, 10.396, 10.074], [9.206, 8.341, 7.68], [3.282, 4.338, 5.627], [6.146, 6.878, 1.389], [10.03, 3.304, 1.827], [4.151, 1.774, 2.996], [3.339, 6.977, 6.865], [3.519, 4.51, 0.521], [7.272, 7.901, 9.792], [0.983, 5.994, 9.805], [0.472, 9.295, 4.505], [0.071, 3.887, 4.315], [5.713, 8.988, 4.063], [9.532, 1.384, 4.924], [8.176, 4.124, 3.29]], "Zn": [[4.17, 6.09, 5.305], [1.758, 5.948, 3.623], [4.611, 7.954, 7.879], [5.035, 10.543, 5.285], [4.805, 3.695, 10.245], [1.701, 10.62, 3.715], [5.99, 2.37, 3.317], [2.892, 10.108, 9.424]]}}, "run_times": ["melt and quench on the learned potential PET-MAD-S 1.6 (with VASP's single points, to correct its pressure), 6 runs (99 to 100 atoms): 2,861 to 6,560 s each on 16 vCPUs (AMD EPYC, Intel Xeon).", "r²SCAN+rVV10 relaxation in VASP, 6 runs (99 to 100 atoms): 2,396 to 9,040 s each on 16 vCPUs (AMD EPYC).", "r²SCAN response to a field in VASP, 4 runs (99 to 100 atoms): 1,238 to 2,699 s each on 16 vCPUs (AMD EPYC, Intel Xeon).", "r²SCAN+rVV10 force constants in VASP, 4 runs (99 to 100 atoms): 1,479 to 3,297 s each on 16 vCPUs (AMD EPYC).", "r²SCAN+rVV10 elastic constants in VASP, 6 runs (99 to 100 atoms): 2,551 to 5,862 s each on 16 vCPUs (AMD EPYC, Intel Xeon).", "HSE06 levels in VASP, 4 runs (99 to 100 atoms): 275 to 428 s each on 16 vCPUs (AMD EPYC).", "r²SCAN optical spectrum in VASP, 4 runs (99 to 100 atoms): 1,512 to 2,876 s each on 16 vCPUs (AMD EPYC, Intel Xeon)."]}